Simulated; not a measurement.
{"formula": "BaBr2", "space_group": "Pnma", "property": "relaxed structure and ground state", "method": {"name": "BEEF-vdW", "program": "VASP 6.6.1", "in_general": "The crystal is relaxed with density functional theory in VASP, a plane-wave PAW code, using BEEF-vdW, a nonlocal van der Waals functional that was trained on molecules, solids and surfaces, with spin. DFT starts from a learned potential's guess (PET-MAD or PET-OMat) where that lies near the starting structure, and from the starting structure too where the guess goes far. A few collinear magnetic orders are tried wherever a moment survives, and the relaxation keeps the starting symmetry unless such an order lowers it. All this is at 0 K, for perfectly ordered crystals, without zero-point energy, spin–orbit coupling or a Hubbard U. VASP gives the energies, forces and stresses, and our own optimiser moves the atoms and the cell, with the stress corrected for the finite cutoff."}, "values": {"volume_Å3_per_atom": 36.41, "density_g_per_cm3": 4.52, "formation_energy_eV_per_atom": -2.329, "band_gap_eV": 4.57, "least_direct_gap_eV": 4.57, "magnetic_order": "none"}, "structure": {"cell": {"a": 8.447, "b": 5.1, "c": 10.143}, "sites": [["Ba", "4c", 0.2457, 0.25, 0.1111], ["Br", "4c", 0.0214, 0.25, 0.8348], ["Br", "4c", 0.142, 0.25, 0.4252]], "relaxed_in": "BEEF-vdW", "starting_structure": "a measured one from the Crystallography Open Database", "before_relaxation": {"space_group": "Pnma", "cell": {"a": 8.276, "b": 4.956, "c": 9.919}, "sites": [["Ba", "4c", 0.2447, 0.25, 0.1149], ["Br", "4c", 0.0284, 0.25, 0.8401], ["Br", "4c", 0.1422, 0.25, 0.4272]]}}, "measured": ["Measured at an unlisted temperature: a = 8.276 Å, b = 4.956 Å and c = 9.919 Å (Brackett et al., Journal of Physical Chemistry 67, 2132, 1963; COD 1527183). The relaxed volume is 7.4% larger. In the measured cell, the relaxed fractional coordinates put every atom within 0.08 Å of its measured place."], "notes_on_the_results": {"notes": ["Relaxed BaBr₂: space group Pnma, 12 atoms in the primitive cell, 36.41 Å³ per atom, 4.52 g/cm³", "Neighbours: Ba has 9 Br (7 at 3.30 to 3.45 and 2 at 3.94 Å). Br1 has 5 Ba (1 at 3.38, 2 at 3.45 and 2 at 3.94 Å). Br2 has 4 Ba (1 at 3.30, 2 at 3.31 and 1 at 3.37 Å).", "Formation energy: −2.329 eV per atom, from bcc Ba (space group Im-3m) and solid Br₂ (space group Cmce).", "Magnetism: no moments survive from a start with parallel spins.", "Band gap (BEEF-vdW): 4.57 eV, direct, at Γ."]}, "run_times": {"this_calculation": ["VASP, BEEF-vdW single point (12 atoms, 12 k-points, spin-polarised, light settings): 98 s on 16 vCPUs (AMD EPYC).", "The learned potential PET-OMat, finite-difference Hessian to precondition DFT's relaxation, 2 runs (12 atoms): 10 to 12 s each on 4 vCPUs (AMD EPYC).", "VASP, BEEF-vdW relaxation, 2 runs (12 atoms): 3.5 min (54 k-points, 3 steps) and 3.6 min (12 k-points, 4 steps) on 16 vCPUs.", "VASP, BEEF-vdW single point with band energies (12 atoms, 24 k-points, bands at 67 k-points): 3.9 min on 16 vCPUs (AMD EPYC).", "Together these used 3.4 vCPU-hours."]}}